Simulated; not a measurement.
{"property": "capture of carriers at a defect's level", "host": "wurtzite AlN", "formula": "AlN", "space_group": "P6_3mc", "defect": "Pd on a site of Al", "symbol": "Pd_Al", "level": "(+1/0)", "series": ["Capture at the levels of Pd_Al in wurtzite AlN", "Capture at the (+1/0) level of Pd_Al in wurtzite AlN, alone and with a neighbouring defect", "Capture at the (+1/0) level of defects on a site of Al in wurtzite AlN", "Capture at the (+1/0) level of Pd on a cation's site, in several hosts"], "method": "Every value is calculated by DFT, and not measured, in our plane-wave PAW DFT code. Each is under its method's name: the screened hybrid HSE06; DD-r²SCAN, which is r²SCAN with a share of 1/ε∞ = 0.236 of unscreened exact exchange; the middle-range hybrid HISS; or plain r²SCAN, whose gap is too narrow. The cell has 160 sites, on r²SCAN's lattice, with one mean-value k-point and smooth cutoffs centred on 480 eV (HSE06 and HISS) and 510 eV (DD-r²SCAN and r²SCAN). Each charge's start came from a search of many sites, shapes and spins in r²SCAN and HSE06. HSE06 relaxed those starts. To find two states that a downhill path joins, one charge's structure is then given the other charge and relaxed. Each method relaxed both states at those spins, and followed each along the line through the minima, with closed shells kept unpolarised. Lower electronic states were searched for at both minima's structures, and not at the other points. The points take a looser SCF tolerance than the default, which moved a test's energy by under 0.2 meV. Where the carrier leaves its orbital on the defect, the difference of the two curves is extended as a straight line. Levels have Kumagai and Oba's correction (Phys. Rev. B 89, 195205), and count from that method's own band edges. The ions beyond the cell are added, as a second vibration that a point charge displaces, to the relaxation energies, Huang–Rhys factors, light, barriers and cross-sections. Cross-sections follow Alkauskas, Yan and Van de Walle (Phys. Rev. B 90, 075202), on each method's anharmonic curves. All take HSE06's electron–phonon coupling with the bands within 26 meV of the edge, uncorrected for the cell's charge, and a point charge's Sommerfeld factor at HSE06's harmonic mean mass. That analysis is by our own code. There is no spin–orbit coupling, dispersion term, vibrational entropy or narrowing of the gap by vibrations.", "lab_check": {"result": "This kind missed most of the marks that were set before it was compared with measurements. Only its levels passed. The figures are HSE06's, mostly for Si, Ge and GaN, and no gate oxide or silicon nitride was checked.", "levels": "Passed in HSE06 and DD-r²SCAN, and missed in the other two. 55 of 57 were found, and missed by 0.13 eV on average (10% of the gap), and by up to 0.67. DD-r²SCAN's missed by 0.13, HISS's by 0.18 and r²SCAN's by 0.28. Differences within a host missed by 0.14 eV, which is 90% of their mean size, though those over 0.2 eV had the right sign in 93% of pairs. The only three in oxides (Ga₂O₃ and ZnO) were all about 0.4 eV too shallow (34 to 71% of their depth). HSE06's gaps of GaN and AlN are 8% too narrow, and the other hybrids' 5 to 16% too wide. Oxides' gaps may be further off.", "relaxation_energies": "Missed. 20 were too large by 0.17 eV on average (53% of the measured mean), as an offset and not a factor, and the other hybrids' were larger still. In GaN about 0.07 eV of that comes from how the measured ones are defined. Changes within a host were good to 28%, and those over 0.1 eV had the right sign in 96% of pairs. Ten phonon energies were 37% too low, largely as they leave out the ions beyond the cell.", "light": "Missed. All 16 energies were too low, by 0.45 eV on average (17%; DD-r²SCAN's missed by 12% and HISS's by 11%) and by up to 1.3 in ZnO, though changes over 0.2 eV within a host all had the right sign. Ten widths in GaN were within 11% on average, but their order was unreliable.", "cross_sections": "Missed badly. 30 of 44 got a value. The 16 that release under three times their relaxation energy were off by a median factor of 10, and by up to 10⁵. The other 14 were off by a median factor of about 6,000, and by up to 10¹⁰ or more, nearly all too low, as were all 7 at attractive centres.", "barriers": "Missed. The cross-sections' own had a value for only 11, which missed by 0.02 eV on average, or as much as their size. Of the 16 classical barriers on the curves, 8 were under 0.1 eV, and the rest were 0.12 to 2.3 eV. So a high barrier or a small cross-section here doesn't show that the real capture is slow."}, "known_error": "A random sample, of 69 levels of 25 defects, was repeated in HSE06 in a cell about twice as large, at one k-point. In gaps over 2 eV the levels moved by 0.3% of the gap on average, the relaxation energies by 1.5% of their mean and the barriers by 5% of theirs. In narrower gaps those were 1.3%, 7% and 27%, the last mostly in a few cases. Cross-sections typically moved under twofold, but at worst by over 10⁵ (in Ge). By the later, fuller set of those repeats, about one in nine distances between the minima, and one in seven Huang–Rhys factors, moved by 10% or more. Searching 26 crossings in all coordinates changed their barriers by about 20% of their mean, and lowered 5 by over 0.1 eV. In a small cell, VASP's HSE06 repeated 172 sums of the two relaxation energies to 0.3% of their mean in the wider gaps, and to 0.5% in the narrower. In one more it ended in another electronic state, and was 55% higher. A barrier that rests on an extended curve is rough. Searching 47 defects again, with three times the random moves, found a state that was over 0.1 eV lower at 5 of their 154 stable charges (3%), all in oxides.", "definitions": "Q is the mass-weighted distance along the straight line from the higher charge's minimum (x = 0) to the lower's (x = 1). A charge's relaxation energy is its energy at the other's structure above its own minimum. Its phonon energy is from the cell's curvature along Q about that minimum, and its Huang–Rhys factor counts the phonons in its relaxation. A barrier on the curves is the least classical energy at which the two states meet, with the carrier at its band's edge. Tunnelling or a crossing off the line can make a real activation energy far lower, and a repulsive centre's field adds to it. Marcus's is (released − λ)²/4λ, for the mean relaxation energy λ, where the two are within twofold. A capture is inverted if it releases more than the final charge's relaxation energy. Light's energies are vertical ones, between the level and that band's edge. They're given where they lie in the gap and both charges keep the carrier on the defect, and don't show that it glows. A width is at half height, for a Gaussian. It takes one vibration along the line for all those in the cell, and so is narrower than they would give wherever soft and stiff ones both take part. A cross-section is for direct capture by many phonons alone, into one final structure, and is the coefficient over √(3kT/m), with the density-of-states mass. It leaves out capture through excited or hydrogen-like states, other vibrations, Auger capture and light, so a real one can be far larger. The carrier is taken to be in its band, though many oxides trap holes by themselves. A host's atom between the sites, with an empty site beside it, has sometimes just swung aside by about 1 Å, with its bonds whole. A small v is a vacancy.", "band_gap_eV": {"HSE06": 5.59, "DD-r²SCAN": 6.65, "HISS": 6.62, "r²SCAN": 4.91}, "level_above_valence_band_eV": {"HSE06": 1.14, "DD-r²SCAN": 1.46, "HISS": 1.36, "r²SCAN": 0.78}, "distance_between_the_minima_u½Å": {"HSE06": 1.87, "DD-r²SCAN": 1.69, "HISS": 1.73, "r²SCAN": 1.83}, "longest_move_of_an_atom_Å": {"HSE06": 0.22, "DD-r²SCAN": 0.21, "HISS": 0.21, "r²SCAN": 0.21}, "part_of_each_relaxation_energy_from_ions_beyond_the_cell_eV": 0.2, "states": [{"charge": 1, "net_spin_μB": 2, "structure_in_HSE06": "One Pd lies on a 4-fold site of Al, with 4 N at 2.00 to 2.04 Å.", "relaxation_energy_eV": {"HSE06": 0.63, "DD-r²SCAN": 0.64, "HISS": 0.67, "r²SCAN": 0.55}, "phonon_energy_meV": {"HSE06": 33, "DD-r²SCAN": 37, "HISS": 37, "r²SCAN": 30}, "Huang_Rhys_factor": {"HSE06": 15.0, "DD-r²SCAN": 14.0, "HISS": 15.0, "r²SCAN": 13.0}}, {"charge": 0, "net_spin_μB": 3, "structure_in_HSE06": "One Pd lies on a 4-fold site of Al, with 4 N at 2.07 to 2.10 Å.", "relaxation_energy_eV": {"HSE06": 0.7, "DD-r²SCAN": 0.71, "HISS": 0.75, "r²SCAN": 0.63}, "phonon_energy_meV": {"HSE06": 34, "DD-r²SCAN": 38, "HISS": 39, "r²SCAN": 33}, "Huang_Rhys_factor": {"HSE06": 16.0, "DD-r²SCAN": 15.0, "HISS": 16.0, "r²SCAN": 15.0}}], "electron_capture": {"reaction": "Pd_Al(+1) + e⁻ → Pd_Al(0)", "centre": "attractive", "energy_released_eV": {"HSE06": 4.45, "DD-r²SCAN": 5.18, "HISS": 5.26, "r²SCAN": 4.13}, "barrier_on_the_curves_eV": {"HSE06": "over 2.5", "DD-r²SCAN": "over 2.5", "HISS": "over 2.5", "r²SCAN": "over 2.5"}, "Marcus's_barrier_eV": {"HSE06": "over 2.5", "DD-r²SCAN": "over 2.5", "HISS": "over 2.5", "r²SCAN": "over 2.5"}, "emitted_light_eV": {"HSE06": 3.75, "DD-r²SCAN": 4.47, "HISS": 4.51, "r²SCAN": 3.5}, "its_width_at_0_K_eV": {"HSE06": 0.48, "DD-r²SCAN": 0.49, "HISS": 0.51, "r²SCAN": 0.46}, "absorbed_light_that_frees_the_carrier_eV": {"HSE06": 5.08, "DD-r²SCAN": 5.82, "HISS": 5.93, "r²SCAN": 4.68}, "doubts_on_the_cross_section": "In HSE06 the capture releases over three times its relaxation energy, where one vibration gives far too little, and other routes usually take over. An attractive centre often captures much faster through its hydrogen-like states.", "direct_multiphonon_cross_section_at_300_K_cm²": {"HSE06": "under 1e-24", "DD-r²SCAN": "under 1e-24", "HISS": "under 1e-24", "r²SCAN": "under 1e-24"}, "in_HSE06": {"coupling_eV_per_u½Å": 0.0064, "coupling_taken_at": "Pd_Al(0)", "Sommerfeld_factor_at_300_K": 11.0}}, "hole_capture": {"reaction": "Pd_Al(0) + h⁺ → Pd_Al(+1)", "centre": "neutral", "energy_released_eV": {"HSE06": 1.14, "DD-r²SCAN": 1.46, "HISS": 1.36, "r²SCAN": 0.78}, "barrier_on_the_curves_eV": {"r²SCAN": 0.03}, "Marcus's_barrier_eV": {"HSE06": 0.09, "DD-r²SCAN": 0.23, "HISS": 0.15, "r²SCAN": 0.01}, "emitted_light_eV": {"HSE06": 0.52, "DD-r²SCAN": 0.83, "HISS": 0.68, "r²SCAN": 0.23}, "its_width_at_0_K_eV": {"DD-r²SCAN": 0.45, "HISS": 0.46}, "absorbed_light_that_frees_the_carrier_eV": {"HSE06": 1.85, "DD-r²SCAN": 2.18, "HISS": 2.11, "r²SCAN": 1.41}, "direct_multiphonon_cross_section_at_300_K_cm²": {"HSE06": 2.6e-15, "DD-r²SCAN": 9.8e-17, "HISS": 5.5e-16, "r²SCAN": 1.6e-14}, "its_range_among_the_hybrids_in_decades": 1.4, "in_HSE06": {"coupling_eV_per_u½Å": 0.049, "coupling_taken_at": "Pd_Al(+1)", "Sommerfeld_factor_at_300_K": 1.0, "coefficient_at_300_K_cm³_per_s": 2.4e-08, "cross_section_cm²": {"150 K": 2.6e-15, "450 K": 3.1e-15}, "its_activation_energy_near_300_K_eV": 0.01}}, "agreement_between_methods": {"the_level_lies": {"in the gap's lower half": "HSE06, DD-r²SCAN, HISS and r²SCAN"}, "the_lower_barrier_on_the_curves_is": {"the hole's": "HSE06, DD-r²SCAN, HISS and r²SCAN"}, "the_electron's_capture_is": {"inverted": "HSE06, DD-r²SCAN, HISS and r²SCAN"}, "the_hole's_capture_is": {"inverted": "HSE06, DD-r²SCAN, HISS and r²SCAN"}, "range_of_λ_among_the_hybrids_as_percent_of_its_mean": 7}, "atoms_in_HSE06": {"orbital_that_takes_the_carrier": "By Löwdin's projections at x = 0.5 and one k-point, which can make like atoms differ, it has 35% on Pd1 (mostly d), 32% on N1 (mostly p), 6% on N2 (mostly p), 6% on N4 (mostly p) and 6% on N3 (mostly p), and 2% on the half of the atoms that is furthest from the defect.", "bonds_and_near_distances_that_change_most_Å_from_+1_to_0": ["N1–Pd1 2.000 → 2.095", "Al4–N5 1.981 → 1.911", "N1–Al1 1.936 → 1.869", "N1–Al2 1.935 → 1.868", "Al3–N1 1.934 → 1.868", "N2–Pd1 2.040 → 2.074"], "columns": "atom | place at x = 0, in Å from the defect's middle | move to x = 1, in Å | moments at x = 0 and 1, in μB | Bader charges likewise", "nearest_atoms": ["Pd1 | 0.00 0.00 0.00 | 0.00 0.00 0.12 | 0.80 1.41 | 0.88 0.78", "N1 | 0.00 0.00 2.00 | 0.00 0.00 0.22 | 0.00 0.26 | -1.86 -2.10", "N2 | 1.72 -0.99 -0.48 | -0.01 0.01 -0.04 | 0.29 0.29 | -1.97 -2.07", "N3 | -1.72 -0.99 -0.49 | 0.01 0.01 -0.04 | 0.29 0.29 | -1.97 -2.07", "N4 | 0.00 1.98 -0.48 | 0.00 -0.01 -0.04 | 0.29 0.28 | -1.97 -2.07", "N5 | 0.00 0.00 -2.85 | 0.00 0.00 -0.10 | 0.01 0.02 | -2.42 -2.47", "Al1 | 0.00 1.84 2.60 | 0.00 -0.02 0.05 | 0.01 0.02 | 2.48 2.48", "Al2 | -1.59 -0.92 2.60 | 0.02 0.01 0.04 | 0.01 0.02 | 2.48 2.48", "Al3 | 1.59 -0.92 2.60 | -0.02 0.01 0.04 | 0.01 0.02 | 2.48 2.48", "Al4 | 0.00 0.00 -4.83 | 0.00 0.00 -0.03 | 0.00 0.00 | 2.48 2.48"]}, "curves_in_HSE06": {"columns": "x | Q in u½Å | the cell's energy in eV above its own minimum, of Pd_Al(+1) | of Pd_Al(0). Brackets mark a point that the curve leaves out, as one charge's electrons are changing their state there or before it, and a dash one that wasn't obtained.", "points": ["-2.32 | -4.33 | 2.619 | 5.676", "-1.73 | -3.23 | 1.412 | 3.819", "-1.15 | -2.14 | 0.609 | 2.356", "-0.57 | -1.06 | 0.145 | 1.245", "0.00 | 0.00 | 0.000 | 0.504", "0.25 | 0.47 | 0.027 | 0.283", "0.50 | 0.93 | 0.109 | 0.125", "0.75 | 1.40 | 0.242 | 0.031", "1.00 | 1.87 | 0.426 | 0.000", "1.53 | 2.86 | 0.972 | 0.138", "2.11 | 3.94 | (1.666) | 0.594", "2.71 | 5.07 | – | 1.392", "3.36 | 6.28 | – | 2.589"]}, "host_crystal": {"primitive_cell_Å": ["3.1071 0.0000 0.0000", "-1.5536 2.6908 0.0000", "0.0000 0.0000 4.9789"], "supercell_matrix": [[-4, 0, 0], [1, -2, 2], [2, 5, 0]], "nearest_image_Å": 12.4, "means_over_directions_in_r²SCAN": {"optical_permittivity": 4.24, "static_permittivity": 8.23, "mean_longitudinal_optical_phonon_meV": 113}, "masses_of_one_band_and_valley_in_HSE06": {"electron": {"density_of_states": 0.3, "harmonic_mean": 0.3}, "hole": {"density_of_states": 1.6, "harmonic_mean": 0.64}}}, "run_times": ["HSE06 relaxation and search for lower electronic states in our DFT code, 3 runs (160 atoms): 20 to 23 s each on one H100.", "HSE06 in our DFT code: both charges' relaxations, the points of both curves, and the searches for lower electronic states (160 atoms): 151 s on one H100.", "HSE06 relaxation of the perfect supercell, and band edges in the primitive cell, in our DFT code (160 atoms): 16 s on one H200.", "HSE06 electron–phonon couplings with the band edges in our DFT code (160 atoms): 100 s on one H100.", "DD-r²SCAN in our DFT code: both charges' relaxations, the points of both curves, and the searches for lower electronic states (160 atoms): 179 s on one H100.", "DD-r²SCAN relaxation of the perfect supercell, and band edges in the primitive cell, in our DFT code (160 atoms): 17 s on one H200.", "HISS in our DFT code: both charges' relaxations, the points of both curves, and the searches for lower electronic states (160 atoms): 245 s on one H100.", "HISS relaxation of the perfect supercell, and band edges in the primitive cell, in our DFT code (160 atoms): 34 s on one H200.", "r²SCAN in our DFT code: both charges' relaxations, the points of both curves, and the searches for lower electronic states (160 atoms): 566 s on 32 vCPUs (AMD EPYC 9755).", "r²SCAN relaxation of the perfect supercell, and band edges in the primitive cell, in our DFT code (160 atoms): 12 s on one H200."]}